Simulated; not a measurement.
{"formula": "YCo3O6", "space_group": "C2/m", "property": "band gap under pressure", "method": {"name": "r²SCAN+U (U = 2.3 eV on Co), from cells of slightly less and more volume with the shape and atoms relaxed, at 0 K", "program": "dft", "known_error": "In our tests of r²SCAN on nine mostly stiff crystals without moments, the gap's dE/d ln V was on average 1.0 eV from the measured one and its dE/dP 7 meV per GPa, though a soft crystal's error per GPa can be many times that."}, "notes": ["The remaining notes are on the crystal's structure and ground state.", "In a compound of low-spin Fe, Co or Ni without moments, the gap in r²SCAN+U can be too wide as well as too narrow."], "values": {"gap_slope_with_pressure_meV_per_GPa": 9.6, "gap_slope_with_log_volume_eV": -1.63, "least_direct_gap_slope_with_log_volume_eV": -1.25, "hydrostatic_bulk_modulus_GPa": 169}, "structure": {"cell": {"a": 4.877, "b": 8.441, "c": 5.483, "beta": 107.16}, "sites": [["Y", "2a", 0, 0, 0], ["Co", "2d", 0, 0.5, 0.5], ["Co", "4h", 0, 0.1685, 0.5], ["O", "4i", 0.2269, 0, 0.6914], ["O", "8j", 0.2325, 0.335, 0.6935]], "relaxed_in": "r²SCAN+U (U = 2.3 eV on Co)", "starting_structure": "a guess, made by putting other elements into another crystal's structure, and relaxing or resizing it with learned potentials"}, "ground_state": {"method": "r²SCAN+U", "program": "dft", "energy_above_hull_meV_per_atom": 20, "band_gap_eV": 2.83, "magnetic_order": "none"}, "notes_on_the_results": {"notes": ["With 2% less and more volume (steps of 0.02 in ln V), and the shape and atoms relaxed, the pressure changes by +3.51 and −3.24 GPa, which is a bulk modulus of 169 GPa. Each 1% of volume changes a by 0.28%, b by 0.28% and c by 0.43%, and the angles too.", "The r²SCAN+U gap changes by +32 meV when squeezed and by −33 meV when stretched, so dE/d ln V is −1.63 eV and dE/dP is 9.6 meV per GPa.", "The least direct gap changes by +24 meV when squeezed and by −26 meV when stretched, so its dE/d ln V is −1.25 eV and its dE/dP is 7.4 meV per GPa."]}, "run_times": {"this_property": ["r²SCAN+U relaxation in a fixed cell, 7 runs (10 atoms, 360 k-points): from 8 s (1 step) to 31 s (4 steps) on 16 vCPUs (AMD EPYC), summing to 1.9 min.", "r²SCAN+U single point with band energies, 2 runs (10 atoms, 360 k-points, bands at 81 k-points): 14 to 16 s each on 4 vCPUs (AMD EPYC).", "r²SCAN+U single point with band energies (10 atoms, 360 k-points, bands at 81 k-points): 9 s on 16 vCPUs (AMD EPYC).", "Together these used 35 vCPU-minutes."]}}